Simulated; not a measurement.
{"formula": "AgIn(SeO4)2", "space_group": "C2/m", "property": "elastic stiffness", "method": {"name": "r²SCAN, from the stresses under strains of about 1% with the atoms relaxed, at 0 K", "program": "dft", "known_error": "In our tests of r²SCAN on semiconductors and insulators without moments, the bulk modulus was typically 6% from the measured one (167 crystals), and the shear modulus 4%, mostly too high (57)."}, "notes": ["The constants are the independent ones, in Voigt's notation, with x along a and y in the plane of a and b.", "The first three moduli are a polycrystal's, as Hill's means of Reuss's and Voigt's bounds, and they give the sound speeds and the Debye temperature. The hydrostatic bulk modulus is a single crystal's, in the limit of zero pressure. The minimum conductivity is Cahill's estimate of what vibrations alone would carry in the same solid fully disordered, at high temperature, and isn't the crystal's.", "An elastically stable crystal can still have unstable vibrations.", "The remaining notes are on the crystal's structure and ground state.", "r²SCAN puts Cu's and Ag's filled d levels too high, so such a compound's gap is typically 0.8 to 1.5 eV too narrow, and can close."], "caution": "Some of these results are doubtful; see the notes after them.", "values": {"bulk_modulus_GPa": 39.7, "shear_modulus_GPa": 20.5, "young_modulus_GPa": 52.4, "poisson_ratio": 0.28, "elastically_stable": true, "elastic_constants_GPa": {"C11": 60.7, "C12": 33.9, "C13": 24.1, "C22": 136, "C23": 43.3, "C33": 57.5, "C44": 25.5, "C55": 16.5, "C66": 21.0, "C15": 15.7, "C25": 15.4, "C35": 13.5, "C46": 4.3}, "density_g_per_cm3": 4.82, "hydrostatic_bulk_modulus_GPa": 28.6, "bulk_modulus_bounds_GPa": [28.6, 50.8], "shear_modulus_bounds_GPa": [18.1, 22.8], "universal_anisotropy_index": 2.1, "bulk_over_shear_modulus": 1.94, "young_moduli_along_x_y_z_GPa": [41.7, 98.5, 37.8], "linear_compressibilities_along_x_y_z_per_TPa": [17.2, 1.33, 16.5], "longitudinal_sound_speed_km_per_s": 3.73, "transverse_sound_speed_km_per_s": 2.06, "mean_sound_speed_km_per_s": 2.29, "debye_temperature_K": 280, "minimum_lattice_thermal_conductivity_W_per_m_K": 0.73}, "structure": {"cell": {"a": 8.428, "b": 5.609, "c": 7.409, "beta": 89.22}, "sites": [["Ag", "2a", 0, 0, 0], ["In", "2c", 0, 0, 0.5], ["Se", "4i", 0.3625, 0, 0.2715], ["O", "4i", 0.2494, 0, 0.4555], ["O", "4i", 0.273, 0, 0.0809], ["O", "8j", 0.021, 0.2602, 0.715]], "relaxed_in": "r²SCAN", "starting_structure": "a calculated one, made by putting other elements into a structure from the Materials Project or the Crystallography Open Database and relaxing it with the learned potential PET-OMat"}, "ground_state": {"method": "r²SCAN", "program": "dft", "energy_above_hull_meV_per_atom": 1, "magnetic_order": "none"}, "notes_on_the_results": {"notes": ["The crystal is so anisotropic that its polycrystal's bulk modulus, and what follows from that, is only a rough guide."]}, "run_times": {"this_property": ["r²SCAN relaxation in a fixed cell for the elastic constants, 9 runs (12 atoms, 100 k-points): from 7 s (2 steps) to 24 s (7 steps) on 16 vCPUs (AMD EPYC), summing to 2.3 min."]}}